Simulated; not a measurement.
{"formula": "Ba4IrAuI2", "space_group": "P2/m", "property": "orbital make-up of the electronic states", "method": {"name": "r²SCAN+rVV10, with Löwdin's projections of the states", "program": "our DFT code", "known_error": "In our tests on 61 crystals, our DFT code and VASP agreed within 0.05 eV on a centre and 1 point on a share nine times in ten, but another choice of orbitals often changes a share by 10 to 60% of itself, and typically moves a centre by 0.1 eV, or by 0.3 for an early metal's d and 0.7 for a metal's p."}, "notes": ["Our DFT code projects the states on free atoms' orbitals, made orthogonal by Löwdin's method, and our own script averages over energy, so counts and shares are approximate.", "A shell's centre is the mean energy of the middle 80% of its filled states, over all its element's atoms, and its marks are the means around their 10% and 90% points. Its count includes its share of the bonds, so a formally empty shell has one too.", "Energies are from the Fermi level, and states are counted down to −12 eV, or −17 for Ba 5p and I 5p. A shell may have gaps between its marks, so its centre is a mean and needn't be a level. Weight in a distant band can pull a mark far out, and the centre too.", "Densities of states are of both spins, and are converged to about 5%, except beside narrow peaks and in dips. Those at the Fermi level are averaged over about 0.1 eV, so beside a steep edge they take in its tail.", "The rest of the states lies in shells that aren't named, such as most elements' outer s, or in no orbital, as between the atoms. Most metals' empty p shells aren't projected on, so their neighbours' counts and shares take in part of that weight.", "The empty d shell of Ba is projected on for the shares, and not for the counts.", "The d shell of Ba is wide enough to take in part of the neighbours' states, so its weight at the Fermi level can be too high."], "structure": {"cell": {"a": 7.932, "b": 4.563, "c": 8.911, "beta": 106.71}, "sites": [["Ba", "2m", 0.2442, 0, 0.7942], ["Ba", "2n", 0.2185, 0.5, 0.1993], ["Ir", "1a", 0, 0, 0], ["Au", "1e", 0.5, 0.5, 0], ["I", "1f", 0, 0.5, 0.5], ["I", "1g", 0.5, 0, 0.5]], "relaxed_in": "r²SCAN+rVV10", "starting_structure": "a calculated one from the Alexandria database"}, "values": {"filled_shells": {"Ba 5p": {"electrons_per_atom": 6.0, "centre_eV": -14.12, "lower_mark_eV": -14.5, "upper_mark_eV": -13.8}, "Ir 5d": {"electrons_per_atom": 8.9, "centre_eV": -1.73, "lower_mark_eV": -2.1, "upper_mark_eV": -1.4}, "Au 5d": {"electrons_per_atom": 9.8, "centre_eV": -4.94, "lower_mark_eV": -5.1, "upper_mark_eV": -4.8}, "I 5p": {"electrons_per_atom": 5.7, "centre_eV": -4.59, "lower_mark_eV": -5.2, "upper_mark_eV": -3.9}}, "states_at_the_fermi_level_per_eV_per_atom": 0.69, "mean_states_per_eV_per_atom_in_ranges_from_the_fermi_level": {"−1.5 to 0 eV": 0.29, "−0.3 to 0 eV": 0.56, "0 to 0.3 eV": 0.69, "0 to 1.5 eV": 0.66}, "shares_at_the_fermi_level_percent": {"Ba 5d": 66, "I 5p": 4, "Ir 5d": 2, "the rest": 28}, "states_at_the_fermi_level_per_eV_per_atom_of_its_element": {"Ba 5d": 0.91, "Ir 5d": 0.11, "Au 5d": 0.013, "I 5p": 0.1}}, "ground_state": {"method": "r²SCAN+rVV10", "program": "our DFT code", "energy_above_hull_meV_per_atom": 21, "magnetic_order": "none"}, "repeats": [{"of": "the analysis of the shells", "report": ["Our own script projected VASP's r²SCAN+rVV10 states of our DFT code's structure on free atoms' orbitals, made orthogonal by Löwdin's method, so counts and shares are approximate.", "Filled states per atom, of the shells that this analysis covers, with their centre, and in brackets their mean energies around the 10% and the 90% mark: Ba 5p, 6.0 electrons at −14.12 eV (−14.49 to −13.78); Ir 5d, 8.9 electrons at −1.73 eV (−2.07 to −1.43); Au 5d, 9.8 electrons at −4.97 eV (−5.14 to −4.81); I 5p, 5.7 electrons at −4.58 eV (−5.24 to −3.87).", "Energies are from the Fermi level, and states are counted down to −12 eV, or −17 for Ba 5p and I 5p. A shell may have gaps between its marks, and a little weight in a distant band can pull either one far out."]}, {"of": "the analysis of the Fermi level", "report": ["Our own script projected VASP's r²SCAN+rVV10 states of our DFT code's structure on free atoms' orbitals, made orthogonal by Löwdin's method, so counts and shares are approximate.", "States at the Fermi level, per eV and per atom of each element: Ba 5d 0.934, Ir 5d 0.116, Au 5d 0.013 and I 5p 0.108. So the states there are 66% Ba 5d, 2% Ir 5d, 4% I 5p and 28% in other orbitals. The d shell of Ba is wide enough to take in part of its neighbours' states, so its share can be too high.", "All the states, of both spins, per eV and atom: 0.710 at the Fermi level. Below it they average 0.565 over 0.3 eV and 0.294 over 1.5 eV, and above it 0.694 and 0.664.", "Within 1.5 eV of the Fermi level, and averaged over about 0.1 eV, that density is highest (1.65) at the lower end of that range. Unaveraged, it is under 0.002, as in a gap or a very light band, from about −1.30 to −0.95 eV."]}], "notes_on_the_results": {"notes": ["Within 1.5 eV of the Fermi level the density of states, per eV and atom and averaged over about 0.1 eV, is highest (1.63) at the lower end of that range. Unaveraged, it is under 0.002, as in a gap or a very light band, from about −1.28 to −0.98 eV.", "These states are calculated without spin–orbit coupling, which would split Au 5d, Ba 5p, I 5p and Ir 5d."]}, "run_times": {"this_property": ["Our DFT code, r²SCAN+rVV10 single point with density of states, 2 runs (8 atoms, 160 k-points, 1,080-point k-mesh for the density of states): 61 to 72 s each on 16 vCPUs (Intel Xeon).", "Of these, the runs added for the analysis of the shells (methods run: r²SCAN+rVV10) used 16 vCPU-minutes.", "Of these, the runs added for the analysis of the Fermi level (methods run: r²SCAN+rVV10) used 19 vCPU-minutes.", "A calculation may also rest on runs that weren't added for it."]}}